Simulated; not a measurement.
{"fragment": "MoO(C2H4)Cl3", "formula": "MoC2H4OCl3", "face": "Mo(110)", "about": "Part of a network of reactions for the thermal atomic layer deposition of Mo on itself. The slab was cut from the crystal at rev-vdW-DF2's lattice (a = 3.149 Å), and is 6.7 Å thick, with its lowest 50% of atoms held. In rev-vdW-DF2's tests of this slab with Cl, CO and an adatom, a finer k-mesh than the energies' moved an energy of adsorption by up to 0.03 eV (1.5%), a wider cell (where the site was the same) by 0.02 eV (0.8%), and more held layers by 0.02 eV (0.9%), where the percentages are of those energies' mean size. ", "method": "Plane-wave PAW DFT. rev-vdW-DF2 made the structures and vibrations, from starts that learned potentials proposed, and r²SCAN+rVV10, optB88-vdW and RPBE are single points on those structures. optB88-vdW is close kin to rev-vdW-DF2, so their agreement shows little, and RPBE has no dispersion, so it binds large fragments too weakly. A star marks what is adsorbed. Each fragment is alone in its cell on a clean face, where a film that grows is crowded and rough. Energies are electronic, with no zero-point energy unless they say so. The slab is Mo64, with its lowest 32 atoms held, in a cell of 1.12 nm² by 25 Å, with a dipole correction. Its k-mesh is 2×2 shifted for structures and 3×3 for energies, which are extrapolated from a Gaussian smearing of 0.2 eV. Each energy had a search for lower electronic states. rev-vdW-DF2's also tested for a magnet, and the other methods have spin only where it found one. Free molecules and solids were relaxed in rev-vdW-DF2 too, in cells and meshes of their own, and each method has one cutoff for them and the slab. Atoms count as bonded within 1.22 times the sum of their covalent radii plus 0.1 Å, and hollows of different stacking aren't told apart. Wavenumbers are with the slab held still, so by the reduced mass the stretch of a bond to one of its atoms is too low, by up to about half where that atom is much the lighter.", "search": "The learned potential PET-MAD relaxed 112 starts, which were made by docking it at random sites. It then tried 96 changes to the lowest. Another learned potential relaxed 144 more starts. DFT relaxed 5 of the proposed structures.", "known_errors": ["Against 9 binding energies of H, O and small molecules on Ru, Rh and Ir, derived from measurements, the mean absolute error was 0.33 eV (29% of the mean size) in rev-vdW-DF2, 0.49 (43%) in r²SCAN+rVV10, 0.33 (29%) in optB88-vdW and 0.29 (25%) in RPBE. In rev-vdW-DF2, all of them were too strong. RPBE's error is mostly that of NH₃ and two alkanes, which it binds too weakly or not at all. In rev-vdW-DF2, 7 differences between them of over 0.2 eV (0.61 on average) were 25% off, and 100% had the right sign. So rev-vdW-DF2 missed our pass mark (0.2 eV and 25%, with differences under 50% off and 85% right in sign). Trends between faces are barely tested. No measured case had a halogen, a precursor or a large ligand, or was on Mo or a compound.", "In all 26 whole reactions that were checked against tabulated enthalpies (of metal halides, carbonyls and RuO₄), all four methods put the way from the gaseous precursor to the film too far uphill, by a mean 1.6 to 1.9 eV a molecule (47% to 57% of the mean size). Their spread doesn't show this error, and how it's shared among the steps is unknown.", "A random 75 early fragments were searched again, about three times as hard and from another seed. In rev-vdW-DF2 that found a state over 0.1 eV lower (3% of a mean formation energy) in 6 of them, by at most 0.8 eV. The larger ones among them had had about 50 to 65 starts on PET-MAD, where later ones have 112."], "first_starts_that_became_something_else_on_PET-MAD": {"MoO(C2H4)Cl* + 2 Cl*": 48, "MoO(C2H4)Cl2* + Cl*": 28, "Mo(C2H4)Cl* + 2 Cl* + O*": 5, "MoO(C2H4)* + 3 Cl*": 4, "others": 12}, "formation_energy_eV": {"reaction": "Mo(solid) + 2 CH4(g) + 3 HCl(g) + H2O(g) → MoO(C2H4)Cl3* + 4.5 H2(g)", "rev-vdW-DF2": -4.37, "r²SCAN+rVV10": -4.74, "optB88-vdW": -4.65, "RPBE": -1.75, "range": "2.99 eV, 77% of their mean size (0.37 eV without RPBE)", "signs": "agree"}, "in_rev-vdW-DF2": {"bonded": "Mo to 4 Mo; Cl to 2 Mo (×2); Cl to 3 Mo; O to 3 Mo", "bonds_to_the_slab_Å": {"Mo1–Mo(s)": [2.6, 2.65, 2.74, 3.43], "Cl8–Mo(s)": [2.58, 2.59], "Cl9–Mo(s)": [2.62, 2.65], "Cl10–Mo(s)": [2.62, 2.67, 2.67], "O11–Mo(s)": [2.09, 2.12, 2.13]}, "own_bonds_Å": {"Mo1–C2": 2.31, "Mo1–C5": 2.35, "C2–C5": 1.39, "Mo1–Cl8": 2.66, "Mo1–Cl9": 2.46, "Mo1–Cl10": 2.67, "Mo1–O11": 2.17}, "bader_charge_e": -2.12, "bader_charges_e": {"Mo1": 0.95, "C2": -0.16, "C5": -0.16, "Cl8": -0.6, "Cl9": -0.59, "Cl10": -0.61, "O11": -1.1}, "work_function_eV": {"clean": 4.84, "with_it": 4.34}, "d_band_centre_of_the_bonded_atoms_when_clean_eV": -0.21, "largest_move_of_a_slab_atom_Å": 0.15, "wavenumbers_cm-1": "54 74 91 105 114 132 146 148 157 173 175 179 211 229 261 267 325 382 426 446 553 788 873 884 888 1181 1232 1411 1498 3026 3034 3101 3125", "poses_and_their_eV_above_it_on_the_structures_mesh": [["Mo to 4 Mo; Cl to 2 Mo (×2); Cl to 3 Mo; O to 3 Mo", 0.0], ["Mo to 4 Mo; Cl to 2 Mo (×3); O to 3 Mo", 0.04], ["Mo to 3 Mo; Cl to 3 Mo; Cl to 2 Mo (×2); O to 3 Mo", 0.25], ["Mo to 3 Mo; Cl to 2 Mo (×3); O to 3 Mo", 0.33]], "structure_Å": "Mo1 0.00 0.00 2.06; C2 -1.05 -0.11 4.12; H3 -1.30 -1.17 4.24; H4 -1.91 0.57 4.07; C5 0.23 0.37 4.37; H6 0.42 1.43 4.53; H7 1.02 -0.31 4.70; Cl8 2.49 0.92 2.25; Cl9 0.82 -2.31 2.25; Cl10 -0.98 2.49 2.10; O11 -1.89 -0.80 1.37; Mo(s) -0.59 -1.79 0.07; Mo(s) -1.53 0.84 0.07; Mo(s) 2.12 -1.79 0.04; Mo(s) 1.26 0.93 -0.02; Mo(s) 3.94 0.81 0.10; Mo(s) -2.46 3.39 0.06; Mo(s) 0.30 3.43 0.02; Mo(s) -3.35 -1.69 0.10"}, "doubts": ["Some of these results are doubtful; see the notes after them."], "notes_on_the_results": {"doubts": ["In DFT 1 of its 5 starts didn't stay whole, and the lowest of those became MoO(C2H4)Cl* + 2 Cl*, so this minimum may be a high and short-lived one, whose energy is no guide to how strongly the face binds it."]}, "run_times": ["a search for a fragment's poses with the learned potential PET-MAD (75 atoms): 817 s on 16 vCPUs (AMD EPYC).", "relaxations with a learned potential, and not DFT (75 atoms): 16 s on one shared H100.", "rev-vdW-DF2 relaxation of a slab, 6 runs (64 to 75 atoms): 29 to 354 s each on 16 vCPUs (AMD EPYC, Intel Xeon).", "rev-vdW-DF2 single point on a slab, with a search for lower electronic states, 4 runs (64 to 75 atoms): 20 to 354 s each on 16 vCPUs (AMD EPYC).", "r²SCAN+rVV10 single point on a slab, with a search for lower electronic states, 2 runs (64 to 75 atoms): 166 to 207 s each on 16 vCPUs (AMD EPYC).", "optB88-vdW single point on a slab, with a search for lower electronic states, 2 runs (64 to 75 atoms): 41 to 146 s each on 16 vCPUs (AMD EPYC, Intel Xeon).", "RPBE single point on a slab, with a search for lower electronic states, 2 runs (64 to 75 atoms): 45 to 54 s each on 16 vCPUs (AMD EPYC).", "rev-vdW-DF2 force constants of an adsorbate by finite differences in the DFT code, 2 runs (75 atoms): 923 to 1,068 s each on 16 vCPUs (Intel Xeon)."]}